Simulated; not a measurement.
{"molecule": "MnCp(NH2)", "what": "The cross section and rate for the ionisation of amido(cyclopentadienyl)manganese by electrons, with its polarisability, in the gas", "formula": "C5H7MnN", "ligands": {"Cp": "cyclopentadienyl", "NH2": "amido"}, "about": "Each species is calculated as one molecule in vacuum, in its lowest form found. Molecules are chosen to fill series, and some have never been made.", "series": ["The ions of MCp(NH2), in the gas", "The ions of MnCpX, in the gas"], "method": {"structure": "The lowest form found of the neutral, a sextet, from starts that the learned potential OrbMol-v2 proposed. It was relaxed in ωB97X-D3(BJ), in PySCF.", "cross_section": "The binary-encounter-Bethe (BEB) model of Kim and Rudd (Phys. Rev. A 50, 3954), a formula with no fitted constant, on the binding and kinetic energies of Hartree–Fock orbitals from PySCF 2.15.1. Those are in def2-TZVP. The level with the largest share (80%) of the orbital that ωB97X-D3(BJ)'s ion lacks is moved to ωB97M-V's vertical ionisation energy, as is any that lies above that, and the others keep Hartree–Fock's energies, which are often too deep. The rates depend strongly on those levels, so they're rougher than the peak. It's the total over all the ions that a collision gives, but leaves out excitation followed by autoionisation. Orbitals of like energies are listed together. Atoms beyond Ne have that basis uncontracted, and SBKJC core potentials, after Huo and Kim (Chem. Phys. Lett. 319, 576). Ionisation from those cores is left out.", "on_G₀W₀'s_levels": "The same sum, on ωB97X-D3(BJ)'s orbitals in that basis, with their binding energies from PySCF's G₀W₀ (density-fitted, by analytic continuation), and with no level moved. Each estimates a band of the photoelectron spectrum, without spin–orbit coupling, though beyond about 20 eV a real band often breaks up into satellites. Levels that DFT puts deeper than 40 eV only keep DFT's energies, and are marked so. A level's make-up is Löwdin's, in the free atoms' orbitals. Each spin has levels of its own, which only roughly stand for the ion's multiplets.", "dipole_and_polarisability": "ωB97M-V without its VV10 term, in PySCF, with all electrons in x2c-TZVPPall and diffuse functions. The polarisability is the electronic part alone, from the dipole in small static fields."}, "checks_against_measurements": ["On 1 measured peak cross section of a transition metal's compound, BEB on Hartree–Fock's levels is off by 0.30 Å² (2.0%), but that is too few to judge. BEB on G₀W₀'s levels is off by 9.7%.", "The rates, and the cross sections away from the peak, aren't checked.", "On 23 measured first photoelectron bands of transition metals' compounds (mostly closed shells), G₀W₀ is off by a mean of 0.25 eV (2.6%) and at most 0.7 eV, which passes the limit of 5% that was set beforehand. Their deeper levels aren't checked.", "On 16 measured polarisabilities (of hydrides, halides, three metallocenes and OsO4), ωB97M-V is off by a mean of 0.31 Å³ (3.6%), which passes the limit of 6% that was set beforehand, as do its trends. It had no case like this one, so this counts as unchecked."], "doubts": ["Some of these results are doubtful; see the notes after them."], "vertical_ionisation_energy_eV": {"ωB97M-V": 7.47, "PBE0-D3(BJ)": 7.16, "r²SCAN-D4": 6.89, "B2GP-PLYP-D3(BJ)": 7.54, "CCSD(T)": 7.47}, "Hartree–Fock_orbitals_[binding_eV,kinetic_eV,electrons]": [[8.1, 47.3, 1, "moved to the ionisation energy"], [8.4, 37.0, 1], [9.0, 29.3, 2], [9.5, 37.1, 2], [11.7, 64.7, 1], [13.2, 42.4, 1], [14.3, 37.4, 4], [14.6, 41.6, 1], [14.7, 63.4, 1], [14.9, 25.6, 1], [14.9, 46.1, 1], [15.0, 34.1, 2], [15.4, 55.2, 1], [15.9, 34.4, 1], [16.2, 168.4, 2], [16.4, 114.8, 1], [16.9, 153.2, 1], [17.2, 118.4, 1], [19.2, 25.9, 1], [19.3, 30.0, 1], [20.1, 36.0, 4], [26.2, 41.3, 4], [28.5, 49.7, 2], [31.9, 37.9, 2], [59.8, 91.8, 3], [74.1, 94.6, 3], [98.7, 50.2, 1], [110.6, 51.1, 1], [305.7, 435.9, 10], [421.1, 601.9, 2]], "BEB_cross_section_Å²": {"8 eV": 0.0526, "10 eV": 0.662, "12 eV": 1.69, "15 eV": 3.2, "20 eV": 6.46, "30 eV": 11.4, "50 eV": 15.6, "70 eV": 16.5, "100 eV": 16.3, "200 eV": 13.2, "500 eV": 7.96, "1000 eV": 4.89}, "its_peak": {"eV": 77, "Å²": 16.6}, "BEB_rate_coefficient_for_Maxwellian_electrons_m³_per_s": {"kT = 2 eV": {"value": 8.4e-16, "with_the_methods'_highest_and_lowest_ionisation_energies": [8.3e-16, 9.6e-16]}, "kT = 3 eV": {"value": 5e-15, "with_the_methods'_highest_and_lowest_ionisation_energies": [5e-15, 5.5e-15]}, "kT = 5 eV": {"value": 2.6e-14, "with_the_methods'_highest_and_lowest_ionisation_energies": [2.6e-14, 2.8e-14]}, "kT = 10 eV": {"value": 1.2e-13, "with_the_methods'_highest_and_lowest_ionisation_energies": [1.2e-13, 1.2e-13]}}, "on_G₀W₀'s_levels": {"G₀W₀_levels_[binding_eV,kinetic_eV,electrons,make-up]": [[7.5, 75.9, 1, "45% N 2p, 39% C 2p"], [8.2, 59.6, 1, "84% C 2p"], [8.6, 38.0, 1, "82% N 2p"], [8.9, 37.7, 1, "79% C 2p"], [9.0, 34.0, 2, "70% C 2p, 24% N 2p"], [9.8, 104.8, 1, "48% Mn 3d, 28% N 2p"], [11.6, 136.0, 1, "73% Mn 3d"], [11.7, 166.4, 2, "96% Mn 3d"], [11.9, 131.1, 1, "73% Mn 3d"], [12.1, 45.8, 1, "69% N 2p"], [12.7, 77.4, 1, "37% N 2p, 33% Mn 3d"], [13.1, 38.1, 4, "77% C 2p"], [13.5, 26.6, 1, "83% C 2p"], [13.8, 36.1, 3, "70% C 2p"], [13.9, 40.6, 1, "64% C 2p, 26% H 1s"], [13.9, 45.6, 1, "63% C 2p, 25% H 1s"], [15.1, 35.5, 1, "64% N 2p, 33% H 1s"], [15.3, 43.0, 1, "59% N 2p, 30% H 1s"], [17.5, 26.8, 2, "56% C 2p, 30% H 1s"], [18.0, 36.5, 4, "48% C 2p, 25% C 2s"], [22.4, 42.0, 4, "55% C 2s, 30% C 2p"], [24.9, 50.6, 2, "62% N 2s, 31% H 1s"], [26.9, 38.5, 2, "64% C 2s, 25% C 2p"], [54.9, 91.9, 3, "99% Mn 3p", "DFT's"], [61.2, 94.0, 3, "100% Mn 3p", "DFT's"], [87.7, 50.1, 1, "98% Mn 3s", "DFT's"], [93.6, 50.9, 1, "98% Mn 3s", "DFT's"], [279.7, 435.5, 10, "99% C 1s", "DFT's"], [390.3, 601.5, 2, "100% N 1s", "DFT's"]], "BEB_cross_section_Å²": {"8 eV": 0.0353, "10 eV": 0.682, "12 eV": 1.69, "15 eV": 3.74, "20 eV": 7.61, "30 eV": 13.2, "50 eV": 17.8, "70 eV": 18.8, "100 eV": 18.5, "200 eV": 15.0, "500 eV": 9.05, "1000 eV": 5.56}, "its_peak": {"eV": 76, "Å²": 18.9}, "BEB_rate_coefficient_for_Maxwellian_electrons_m³_per_s": {"kT = 2 eV": 8.9e-16, "kT = 3 eV": 5.6e-15, "kT = 5 eV": 3e-14, "kT = 10 eV": 1.4e-13}, "agreement": "Its first level, at 7.48 eV, is within 1% of ωB97M-V's vertical ionisation energy. Its peak is 14% above that on Hartree–Fock's levels, and its rate at kT = 3 eV is 11% above theirs."}, "in_ωB97M-V": {"dipole_moment_D": 0.28, "mean_polarisability_Å³": 13.5}, "atoms_in_ωB97X-D3(BJ)_Å": "Mn 0.000 0.000 0.000; C -0.774 2.103 -0.773; C 0.318 2.342 0.108; C 1.488 1.778 -0.479; C 1.117 1.186 -1.718; C -0.282 1.383 -1.898; H -1.805 2.422 -0.616; H 0.273 2.882 1.054; H 2.495 1.810 -0.060; H 1.788 0.679 -2.413; H -0.869 1.062 -2.760; N -0.357 -1.642 0.890; H -0.123 -1.858 1.848; H -0.806 -2.449 0.484", "notes_on_the_results": {"doubts": ["In the reference determinant of CCSD(T), MnCp(NH2)⁺ at the neutral's structure is a mixture of spins (⟨S²⟩ is 6.70, against 6.00 for a pure quintet), which makes CCSD(T) and B2GP-PLYP-D3(BJ) less sure."]}, "run_times": ["ωB97X-D3(BJ) relaxations of a neutral species, with its vibrations, and its single points in four functionals and with spin–orbit coupling, and its ions at that structure, its Hartree–Fock orbitals and its dipole in small fields, in PySCF (14 atoms): 981 s on 8 vCPUs (AMD EPYC).", "ωB97X-D3(BJ) single points of a neutral and its cation, with the neutral's Hartree–Fock orbitals and G0W0 levels, in PySCF (14 atoms): 263 s on 4 vCPUs (AMD EPYC)."]}